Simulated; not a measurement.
{"formula": "Ag2CdSiSe2S2", "space_group": "C2", "property": "piezoelectric response", "method": {"name": "r²SCAN, from the Berry phases and stresses of strained cells, the Born charges and the vibrations at Γ, at 0 K", "program": "dft", "known_error": "In our tests of r²SCAN on three crystals like wurtzite, d₃₃ was 2 to 20% from the measured one, and a soft crystal's coefficients, or those whose electrons' and atoms' parts largely cancel, can be much further off."}, "notes": ["The coefficients are the independent ones of one domain, in Voigt's notation, with x along a and y in the plane of a and b. e is for a held strain, and d for a free crystal. Both change sign in the inverted crystal.", "The remaining notes are on the crystal's structure and ground state.", "r²SCAN puts Cu's and Ag's filled d levels too high, so such a compound's gap is typically 0.6 to 1.1 eV too narrow, and can close."], "structure": {"cell": {"a": 13.061, "b": 5.675, "c": 5.685, "beta": 115.06}, "sites": [["Ag", "4c", 0.2498, 0, 0.2875], ["Cd", "2a", 0, 0.5184, 0], ["Si", "2b", 0, 0.0255, 0.5], ["Se", "4c", 0.1207, 0.7959, 0.8344], ["S", "4c", 0.1065, 0.2337, 0.3819]], "relaxed_in": "r²SCAN", "starting_structure": "a calculated one from the Open Quantum Materials Database"}, "values": {"largest_longitudinal_e_C_per_m2": 0.32, "largest_longitudinal_d_pC_per_N": 7.8, "largest_shear_d_pC_per_N": 15.4, "size_of_hydrostatic_d_pC_per_N": 0.2, "largest_longitudinal_g_mV_m_per_N": 88.3, "largest_thickness_coupling_k2_percent": 1.4, "largest_shear_thickness_coupling_k2_percent": 4.5, "largest_clamped_film_e31f_C_per_m2": 0.34, "largest_harvesting_figure_GPa": 1.3, "e_C_per_m2": {"e14": -0.16, "e16": 0.21, "e21": 0.19, "e22": -0.02, "e23": -0.24, "e25": -0.17, "e34": -0.18, "e36": -0.22}, "d_pC_per_N": {"d14": -6.8, "d16": 9.6, "d21": 5.6, "d22": 0.2, "d23": -6.1, "d25": -8.4, "d34": -9.1, "d36": -11.5}, "elastic_constants_GPa": {"C11": 74.5, "C12": 48.5, "C13": 44.6, "C22": 69.5, "C23": 50.6, "C33": 77.1, "C44": 21.8, "C55": 14.7, "C66": 20.3, "C15": -3.1, "C25": -0.3, "C35": 4.2, "C46": -1.7}}, "ground_state": {"method": "r²SCAN", "program": "dft", "energy_above_hull_meV_per_atom": 33, "magnetic_order": "none"}, "notes_on_the_results": {"notes": ["The longitudinal e is largest in size along (x, y, z) = (0.29, 0.58, 0.76), at −0.32 C/m². Of that, +0.65 comes from the electrons with the atoms held, and −0.97 from the atoms' shifts.", "A plate's most nearly longitudinal thickness vibration has a coupling k² of up to 1.4%, with the plate's normal along (x, y, z) = (0.32, 0.58, 0.75). Along it, the static permittivity with the cell held is 9.7, and the stiffness against stretching is 84 GPa. A shear thickness vibration's k² is up to 4.5%, with the normal along (x, y, z) = (−0.29, 0.70, 0.65). Its motion is along (x, y, z) = (0.91, −0.01, 0.42), with an e of 0.28 C/m² in size and a stiffness at zero field of 19.0 GPa. The static permittivity along that normal is 10.2.", "In a film that its substrate holds in the plane, the transverse coefficient e₃₁,f, which is the charge on its faces for a stretch in the plane, is up to 0.34 C/m² in size, with the film's normal along (x, y, z) = (−0.74, 0.62, 0.28). With that normal, e₃₁,f is −0.34 C/m² for a stretch along (x, y, z) = (0.32, −0.04, 0.95), against −0.32 for one across that. Of the −0.34, +0.71 comes from the electrons with the atoms held, and −1.05 from the atoms' shifts. The harvesting figure e₃₁,f²/ε is up to 1.3 GPa, with the normal along (x, y, z) = (−0.74, 0.61, 0.27), where the film's relative permittivity is 9.8.", "In size, the largest longitudinal d is 7.8 pC/N, along (x, y, z) = (−0.76, 0.58, 0.29). The largest voltage coefficient g of a plate with electrodes on its faces, which is d over the free crystal's permittivity, both along its normal, is 88.3 mV m/N, along (x, y, z) = (−0.78, 0.57, 0.27). The largest shear coefficient of any cut is 15.4 pC/N in size, with the field along (x, y, z) = (−0.39, 0.00, 0.92), and the shear in the plane normal to the field. The hydrostatic coefficient, which is the polarisation that an equal pressure on all sides gives, is 0.2 pC/N in size. For a field along the polar axis, in whichever sense gives the larger result, the least of the three principal strain coefficients is −7.0 pC/N."]}, "run_times": {"this_property": ["r²SCAN DFPT Γ-point phonons, permittivity and Born charges with their ground state (8 atoms, 128 k-points, further k-points of its own for the field's response): 4.7 min on 16 vCPUs (Intel Xeon).", "r²SCAN single point with Berry-phase polarisation, 9 runs (8 atoms, 6×6×6 k-mesh): 17 to 44 s each on 4 vCPUs, summing to 4.6 min.", "Together these used 94 vCPU-minutes."]}}